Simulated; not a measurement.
{"film": "amorphous In–Ga–Zn oxide (In:Ga:Zn = 1:3:6)", "defect": "one added H", "method": "Plane-wave PAW DFT in VASP 6.6.1, with the potentials In_d, Ga_d_GW, Zn, O and H, at 450 eV, in a periodic amorphous cell of about 72 metal atoms, made self-consistent at the one k-point (¼, ¼, ¼). Each run begins with a rough one in PBEsol, which in a charged cell gives a BRMIX warning, as it starts from neutral atoms. Every run is a single point at a structure that r²SCAN relaxed in our DFT code, in a cell that a learned potential had quenched. A defect's structure is a minimum from a search about one site. It needn't be the lowest there, nor its charge the stable one. The cell has one defect for about 100 O, and a uniform background cancels any charge. Its O are matched to the perfect film's by the least movement, which also names any vacant site, and a distance from the defect is from the nearest of that site and its H. r²SCAN and LAK are meta-GGAs, and HSE06 is a screened hybrid. A shift is a core electron's binding energy, as XPS sees it, less its element's mean in the perfect cell. An initial-state shift has no hole, and is that of the depth of r²SCAN's 1s level, for the metals too. A shift with the hole comes from the cost in total energy of taking an electron from one atom's O 1s, In 3d, Ga 2p or Zn 2p shell and out of the cell, while the valence electrons relax, without spin, and the atoms and the other core electrons are held. That cost less the 1s level's depth is set against its mean over eight O, or two atoms of that metal, drawn at random from the perfect cell, and the difference is added to the initial-state shift. A defect's cell is aligned with the perfect one on the levels of the half of the atoms that lie furthest from the defect. The atoms described are any hydroxyl's O, the nearest metal to any H on metal and, where electrons are trapped, the nearby metal or pair of metals whose spheres gain most s electrons in r²SCAN. Beside an H, those must also match the metals that hold the electrons in our DFT code. If that leaves no O or no metal, the most changed one is added, which is that within 4 Å whose 1s level the defect moves most, up or down. In, Ga and Zn count as bonded to O within 2.65, 2.35 and 2.5 Å, and to H within 2.45, 2.2 and 2.25, and H to O within 1.3.", "film's_making": "The film is modelled by 8 cubic, periodic and stoichiometric cells of 154 atoms, with no surface and no hydrogen of their own. A learned potential cooled each from a melt, at 10 K/ps from 1,900 to 700 K, at no pressure. r²SCAN relaxed the cells to zero pressure, though a cube keeps a shear stress of about 1 GPa, and aged them: it put a vacancy (neutral, and +2) or a proton at each O, or a hydride beside each metal atom, relaxed, undid that and relaxed again, and kept any form that was over 0.04 eV lower with no O–O or metal–metal bond. A wider search can still find lower ones. A sputtered or ALD film isn't made so, and its structure may differ.", "known_errors": "An initial-state shift can have the wrong sign beside a defect: in our first 450 or so defects, r²SCAN's hole added 0.4 to 1.0 eV at a hydroxyl, and took 0.3 to 1.0 eV from a metal with trapped electrons, 0.2 ± 0.1 from a hydride's metal and 0.1 ± 0.2 from an O beside a vacancy. Beside a charged defect that was alone, with no free carriers, the shifts would be roughly 0.2 eV higher for each positive charge and lower for each negative one, which can be 100% of them, and that isn't added. The few drawn atoms leave the zero of the shifts with a hole unsure by about 0.04 eV, or 8% of a shift of 0.5 eV. In five defects' cells, a cutoff of 600 eV or four k-points moved r²SCAN's shifts by at most 0.01 eV, or 2% of their mean size. Between gases, such shifts were within about 5% of those of PySCF with all electrons, though each metal had only two or three gases. No larger cell was tried, and no second code has repeated a film.", "lab_check": "Against hydroxyls' measured O 1s shifts in eight crystalline hydroxides and oxyhydroxides, r²SCAN's were 14% (0.16 eV) off on average, mostly too small, which passes our bar of 25%. LAK's and HSE06's were 12% off. In amorphous InGaZnO₄, ZnGa₂O₄ and ZnAl₂O₄, seven separations of O 1s from a metal's line, less the same in that metal's own oxide, were 92% (0.23 eV) off in r²SCAN, which misses that bar, though the sources themselves scatter by 0.1 to 0.3 eV. The shifts of metal–metal bonds in GaSe and InSe had the right sign and were 33% too small, but are too few for a test. No shift at a vacancy or a hydride was checked.", "series": "XPS shifts: added H atoms in amorphous In–Ga–Zn oxide (In:Ga:Zn = 1:3:6)", "cell": {"name": "cell 2, site 146", "atoms_with_no_defect": "In7 Ga21 Zn42 O84", "side_Å": 12.38, "film's_density_g/cm³": 5.44}, "charge": "−1", "hydrogen_is": "H on metal", "atoms_within_4_Å_of_the_defect_or_described_below,_by_their_numbers_in_this_cell,_xyz_in_Å": "H 154: 0.00 0.00 0.00; Zn 53: -0.06 0.07 -1.63; Zn 64: -0.99 -0.65 1.22; Ga 8: -0.74 2.16 0.51; O 113: 1.03 -0.90 2.00; O 70: 1.65 -1.40 -1.34; O 99: 1.12 2.27 0.61; O 141: -1.21 1.92 -1.29; O 146: -1.58 1.15 1.76; Zn 45: 2.04 -1.77 0.54; O 71: -1.92 -2.03 0.29; O 72: 1.49 1.24 -2.22; O 104: -1.75 -0.56 -2.39; In 1: 2.17 0.99 1.92; Zn 62: 3.09 0.11 -1.28; Ga 22: 1.85 2.71 -1.05; O 149: 3.45 -0.27 0.68; Zn 39: -3.06 1.03 -1.72; O 110: -3.73 0.25 -0.05; O 136: -1.32 -1.15 3.43; Ga 11: 0.45 -1.70 3.56; Zn 63: -1.95 -2.51 -2.38", "about_this_form": ["This form came from a search for H on metal, which usually isn't the lowest at this charge: in r²SCAN a hydroxyl beside a metal–metal bond is often lower."], "atoms": [{"line": "O 1s of atom 70", "is": "the most changed O within 4 Å", "neighbours_(and_how_many_O_each_metal_has)": "Zn at 1.96 Å (4 O), In at 2.05 Å (5 O), Zn at 2.09 Å (5 O), Zn at 2.27 Å (4 O)", "from_the_defect_Å": 2.55, "in_the_perfect_film": "Zn at 1.99 Å (4 O), Zn at 2.08 Å (4 O), In at 2.11 Å (5 O), Zn at 2.22 Å (5 O)", "moved_from_there_Å": 0.24, "initial-state_shift_in_r²SCAN_eV": 0.02, "of_which_the_change_from_the_perfect_film_eV": -0.45, "shift_with_the_hole_eV": {"r²SCAN": -0.32, "LAK": -0.34, "HSE06": -0.31}}, {"line": "Zn 2p of atom 53", "is": "the nearest metal to an H on metal", "neighbours": "O at 1.96, 2.03, 2.21 and 2.27 Å; H at 1.63 Å; nearest metal Ga at 3.06 Å", "from_the_defect_Å": 1.63, "in_the_perfect_film": "O at 1.94, 1.99, 2.08 and 2.09 Å; nearest metal Zn at 3.17 Å", "moved_from_there_Å": 0.23, "initial-state_shift_in_r²SCAN_eV": 0.21, "of_which_the_change_from_the_perfect_film_eV": -0.4, "shift_with_the_hole_eV": {"r²SCAN": -0.01, "LAK": -0.06, "HSE06": 0.0}}], "other_atoms_within_4_Å": {"columns": "the atom (and its neighbours), its distance from the defect in Å, its initial-state shift in r²SCAN, and the change in that from the perfect film, in eV", "rows": ["Zn 64 (4 O and 1 H, was 4 O) 1.71 0.07 -0.31", "Ga 8 (4 O) 2.34 -0.11 -0.05", "O 113 (InGaZn2) 2.42 0.24 -0.32", "O 99 (InGa2) 2.60 0.42 -0.13", "O 141 (GaZn3) 2.61 -0.27 -0.32", "O 146 (GaZn3, was GaZn2) 2.63 -0.45 -0.23", "Zn 45 (4 O) 2.76 0.00 -0.14", "O 71 (InZn2) 2.82 -0.11 -0.33", "O 72 (Ga2Zn2) 2.94 0.48 -0.10", "O 104 (GaZn3) 3.01 0.05 -0.12", "In 1 (5 O) 3.06 0.18 -0.04", "Zn 62 (5 O) 3.34 -0.08 -0.18", "Ga 22 (4 O) 3.45 0.29 -0.08", "O 149 (InGaZn2) 3.53 0.03 -0.18", "Zn 39 (5 O) 3.66 -0.32 -0.04", "O 110 (InGaZn) 3.74 -0.49 -0.06", "O 136 (GaZn3) 3.85 0.09 -0.16", "Ga 11 (4 O) 3.97 -0.15 -0.20", "Zn 63 (4 O) 3.97 0.47 0.02"]}, "initial-state_shifts_in_r²SCAN_of_the_cell's_84_O": {"mean_change_from_the_perfect_film_of_the_11_within_4_Å_eV": -0.22, "greatest_eV": {"here": 0.72, "at_the_same_sites_in_the_perfect_film": 0.78}, "number_over_+0.8_eV": {"here": 0, "at_the_same_sites_in_the_perfect_film": 0}}, "rough_addition_to_the_shifts_beside_the_defect_if_it_were_alone,_with_no_background_or_free_carriers,_as_a_point_charge_in_the_film's_calculated_static_permittivity_eV": -0.23, "mean_seconds_for_one_hole_on_16_vCPUs,_with_the_last_two_starting_from_r²SCAN's_orbitals": {"the start in PBEsol": 207, "r²SCAN": 232, "LAK": 304, "HSE06": 2147}, "run_times": ["r²SCAN ground state, with core levels and field gradients, in VASP, 2 runs (154 to 155 atoms): 320 to 357 s each on 16 vCPUs (AMD EPYC, Intel Xeon).", "single points with a core hole in r²SCAN, then LAK, then HSE06, in VASP, 2 runs (155 atoms): 2,739 to 3,045 s each on 16 vCPUs (AMD EPYC, Intel Xeon).", "LAK ground state, with core levels and field gradients, in VASP (155 atoms): 632 s on 16 vCPUs (AMD EPYC).", "HSE06 ground state, with core levels and field gradients, in VASP (155 atoms): 1,814 s on 16 vCPUs (AMD EPYC)."]}